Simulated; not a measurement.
{"molecule": "BMe2(NH2)", "what": "The cross section and rate for the ionisation of aminodimethylborane by electrons, with its polarisability, in the gas", "formula": "C2H8BN", "ligands": {"Me": "methyl", "NH2": "amido"}, "about": "Each species is calculated as one molecule in vacuum, in its lowest form found. Molecules are chosen to fill series, and some have never been made.", "series": ["The ions of MMe2(NH2), in the gas", "The ions of B(NH2)X2, in the gas", "The ions of BMe2X, in the gas", "The ions of BMeₙ(NH2), in the gas", "The ions of BMe₃₋ₙ(NH2)ₙ, in the gas"], "method": {"structure": "The lowest form found of the neutral, a singlet, from starts that the learned potential OrbMol-v2 proposed. It was relaxed in ωB97X-D3(BJ), in PySCF.", "cross_section": "The binary-encounter-Bethe (BEB) model of Kim and Rudd (Phys. Rev. A 50, 3954), a formula with no fitted constant, on the binding and kinetic energies of Hartree–Fock orbitals from PySCF 2.15.1. Those are in def2-TZVP. The level with the largest share (99%) of the orbital that ωB97X-D3(BJ)'s ion lacks is moved to ωB97M-V's vertical ionisation energy, as is any that lies above that, and the others keep Hartree–Fock's energies, which are often too deep. The rates depend strongly on those levels, so they're rougher than the peak. It's the total over all the ions that a collision gives, but leaves out excitation followed by autoionisation. Orbitals of like energies are listed together.", "on_G₀W₀'s_levels": "The same sum, on ωB97X-D3(BJ)'s orbitals in that basis, with their binding energies from PySCF's G₀W₀ (density-fitted, by analytic continuation), and with no level moved. Each estimates a band of the photoelectron spectrum, without spin–orbit coupling, though beyond about 20 eV a real band often breaks up into satellites. Levels that DFT puts deeper than 40 eV only keep DFT's energies, and are marked so. A level's make-up is Löwdin's, in the free atoms' orbitals.", "dipole_and_polarisability": "ωB97M-V without its VV10 term, in PySCF, with all electrons in x2c-TZVPPall and diffuse functions. The polarisability is the electronic part alone, from the dipole in small static fields."}, "checks_against_measurements": ["On 13 measured peak cross sections of main-group molecules (etchants, CO2 and halides of Si, Ga, Ge and Sn), BEB on Hartree–Fock's levels is off by a mean of 1.54 Å² (20.6%), and it misses the limits that were set beforehand (20% in values, 50% in their differences, and 85% of those with the right sign). Its mean signed error is -9.8%, and its largest is 3.71 Å². Its differences between related molecules are 38% off, and 10 of the 11 that are clearly not zero have the right sign. On those 13, BEB on G₀W₀'s levels is off by 22.7%, and misses the limits too. On 7 more (alcohols, oxides of nitrogen and C2H2), which are too few to judge, the two are off by 12.5% and 20.6%, or 16.1% and 19.5% with a rough value for SiMe4.", "The rates, and the cross sections away from the peak, aren't checked.", "On 240 measured photoelectron bands up to 20 eV, of 50 small closed-shell molecules with no metal (matched in order), G₀W₀ is off by a mean of 0.24 eV (1.6%) and at most 1.0 eV, which passes the limit of 3% that was set beforehand. On 58 measured first bands of closed shells, many with heavy atoms, G₀W₀ is off by a mean of 0.15 eV (1.3%) and at most 0.5 eV, which passes the limit of 3% that was set beforehand. Radicals' aren't checked.", "On 16 measured polarisabilities (of hydrides, halides, three metallocenes and OsO4), ωB97M-V is off by a mean of 0.31 Å³ (3.6%), which passes the limit of 6% that was set beforehand, as do its trends. It had no case like this one, so this counts as unchecked."], "vertical_ionisation_energy_eV": {"ωB97M-V": 10.52, "PBE0-D3(BJ)": 10.33, "r²SCAN-D4": 10.16, "B2GP-PLYP-D3(BJ)": 10.49, "CCSD(T)": 10.6}, "Hartree–Fock_orbitals_[binding_eV,kinetic_eV,electrons]": [[11.4, 38.3, 2, "moved to the ionisation energy"], [11.9, 33.0, 2], [13.3, 34.0, 2], [14.1, 26.8, 4], [15.0, 23.9, 2], [15.4, 26.1, 2], [18.2, 34.4, 2], [18.5, 39.7, 2], [24.8, 33.7, 2], [25.7, 33.3, 2], [31.3, 50.1, 2], [206.1, 296.6, 2], [304.3, 435.8, 4], [422.9, 601.8, 2]], "BEB_cross_section_Å²": {"12 eV": 0.169, "15 eV": 0.969, "20 eV": 3.26, "30 eV": 6.69, "50 eV": 9.59, "70 eV": 10.2, "100 eV": 9.99, "200 eV": 7.92, "500 eV": 4.64, "1000 eV": 2.81}, "its_peak": {"eV": 75, "Å²": 10.2}, "BEB_rate_coefficient_for_Maxwellian_electrons_m³_per_s": {"kT = 2 eV": {"value": 1.5e-16, "with_the_methods'_highest_and_lowest_ionisation_energies": [1.5e-16, 1.7e-16]}, "kT = 3 eV": {"value": 1.5e-15, "with_the_methods'_highest_and_lowest_ionisation_energies": [1.5e-15, 1.6e-15]}, "kT = 5 eV": {"value": 1.1e-14, "with_the_methods'_highest_and_lowest_ionisation_energies": [1.1e-14, 1.2e-14]}, "kT = 10 eV": {"value": 6.5e-14, "with_the_methods'_highest_and_lowest_ionisation_energies": [6.5e-14, 6.7e-14]}}, "on_G₀W₀'s_levels": {"G₀W₀_levels_[binding_eV,kinetic_eV,electrons,make-up]": [[10.7, 39.1, 2, "81% N 2p"], [11.1, 33.6, 2, "61% C 2p"], [12.5, 35.2, 2, "51% C 2p, 22% H 1s"], [13.5, 27.5, 4, "56% C 2p, 39% H 1s"], [14.3, 24.2, 2, "54% C 2p, 31% H 1s"], [14.6, 26.4, 2, "58% C 2p, 27% H 1s"], [17.0, 40.4, 2, "56% N 2p"], [17.2, 35.1, 2, "60% N 2p, 30% H 1s"], [22.0, 34.5, 2, "49% C 2s, 34% H 1s"], [22.7, 34.1, 2, "48% C 2s, 33% H 1s"], [27.3, 50.9, 2, "59% N 2s, 23% H 1s"], [185.7, 296.1, 2, "99% B 1s", "DFT's"], [278.4, 435.4, 4, "99% C 1s", "DFT's"], [391.7, 601.3, 2, "100% N 1s", "DFT's"]], "BEB_cross_section_Å²": {"12 eV": 0.215, "15 eV": 1.29, "20 eV": 3.87, "30 eV": 7.61, "50 eV": 10.6, "70 eV": 11.2, "100 eV": 10.9, "200 eV": 8.55, "500 eV": 4.98, "1000 eV": 3.01}, "its_peak": {"eV": 73, "Å²": 11.2}, "BEB_rate_coefficient_for_Maxwellian_electrons_m³_per_s": {"kT = 2 eV": 1.8e-16, "kT = 3 eV": 1.8e-15, "kT = 5 eV": 1.3e-14, "kT = 10 eV": 7.5e-14}, "agreement": "Its first level, at 10.71 eV, is 2% above ωB97M-V's vertical ionisation energy. Its peak is 9% above that on Hartree–Fock's levels, and its rate at kT = 3 eV is 21% above theirs."}, "in_ωB97M-V": {"dipole_moment_D": 1.22, "mean_polarisability_Å³": 7.52}, "atoms_in_ωB97X-D3(BJ)_Å": "B 0.000 0.000 0.000; C 0.586 -1.418 -0.394; H 1.463 -1.654 0.219; H -0.147 -2.206 -0.185; H 0.879 -1.504 -1.445; C -0.468 0.298 1.484; H -0.855 1.310 1.635; H 0.361 0.148 2.184; H -1.249 -0.408 1.788; N -0.106 1.003 -0.976; H -0.474 1.920 -0.784; H 0.180 0.872 -1.932", "run_times": ["ωB97X-D3(BJ) relaxations of a neutral species, with its vibrations, and its single points in four functionals and with spin–orbit coupling, and its ions at that structure, its Hartree–Fock orbitals and its dipole in small fields, in PySCF (12 atoms): 753 s on 4 vCPUs (AMD EPYC).", "ωB97X-D3(BJ) single points of a neutral and its cation, with the neutral's Hartree–Fock orbitals and G0W0 levels, in PySCF (12 atoms): 27 s on 4 vCPUs (AMD EPYC)."]}